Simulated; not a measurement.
{"formula": "YPt2Sn", "space_group": "Cmcm", "property": "Bader charges", "method": {"name": "r²SCAN, with Bader's analysis of the density", "program": "our DFT code", "known_error": "In our tests on over 100 crystals, our DFT code's and VASP's mean charges of an element differed by 0.01 e in the median, and by about 0.3 e at most, in perchlorates, where our DFT code's match a calculation with all the electrons."}, "notes": ["A Bader charge is not an oxidation state: in a salt it's usually smaller, and in an alloy it also counts how the atoms share the space.", "Our own script averages the atoms' charges, and gives any maximum of the density on a bond between two like atoms of a non-metal or metalloid to those atoms.", "Electrons between the atoms, as in an electride, count as an atom's unless the density has a maximum there.", "The values leave out spin–orbit coupling."], "caution": "The crystal's structure or ground state is in some doubt; see the notes after the results.", "values": {"mean_charges_e": {"Y": 1.82, "Pt": -1.19, "Sn": 0.55}, "mean_basin_volumes_Å3": {"Y": 14.2, "Pt": 23.9, "Sn": 18.6}}, "structure": {"cell": {"a": 3.799, "b": 11.64, "c": 7.297}, "sites": [["Y", "4c", 0, 0.0361, 0.25], ["Pt", "8f", 0, 0.3799, 0.0531], ["Sn", "4c", 0, 0.7599, 0.25]], "relaxed_in": "r²SCAN", "starting_structure": "a calculated one from the Alexandria database"}, "ground_state": {"method": "r²SCAN", "program": "our DFT code", "energy_above_hull_meV_per_atom": 48, "magnetic_order": "none"}, "notes_on_the_results": {"notes": ["The remaining notes are on the crystal's structure and ground state.", "The crystal lies 48 meV per atom above another structure of this formula, one from the Materials Project in space group P6_3/mmc."]}, "run_times": {"this_property": ["Our DFT code, r²SCAN single point with Bader charges (8 atoms, 540 k-points): 44 s on 4 vCPUs (Intel Xeon)."]}}